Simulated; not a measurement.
{"formula": "CuFeS2", "space_group": "I-42d", "property": "the elastic constants, and the bulk, shear and Young's moduli, in a hybrid", "method": {"name": "small strains in a hybrid, starting from the crystal as relaxed in HSEsol", "program": "dft", "run_in": "HSEsol", "as_run": ["The DFT code strained the relaxed crystal in HSEsol. Its stresses aren't corrected for its coarse k-mesh, since r²SCAN may not hold this insulator's state."], "in_general": "The crystal is strained slightly along each independent direction, in the hybrid that relaxed it and its own magnetic order. Each cell's atoms are relaxed on a coarse k-mesh, and r²SCAN's change of stress on a fine one corrects for that, except in a magnetic or correlated insulator, or where a strain nearly closes r²SCAN's gap. The moduli are Hill's means at 0 K. The DFT code relaxes the crystal and each strained cell's atoms, and gives the stresses. Our own scripts combine them and fit the constants."}, "caution": "Some of these results are doubtful; see the notes after them.", "values": {"bulk_modulus_in_GPa": 86, "shear_modulus_in_GPa": 26, "Young's_modulus_in_GPa": 72}, "structure": {"cell": {"a": 5.261, "c": 10.377}, "sites": [["Cu", "4a", 0, 0, 0], ["Fe", "4b", 0, 0, 0.5], ["S", "8d", 0.2559, 0.25, 0.125]], "relaxed_in": "HSEsol", "starting_structure": "a measured one from the Crystallography Open Database"}, "notes_on_the_results": {"notes": ["The DFT code strained the relaxed crystal in HSEsol. Its stresses aren't corrected for its coarse k-mesh, since r²SCAN may not hold this insulator's state.", "Elastic constants in GPa (atoms relaxed under strains of about 1%, x along a and y in the plane of a and b): C₁₁ = 111, C₁₂ = 72.9, C₁₃ = 74.2, C₃₃ = 107, C₄₄ = 33.6, C₆₆ = 34.0.", "A polycrystal, by Hill's mean: bulk modulus 85.8 GPa, shear modulus 26.3 GPa, Young's modulus 71.5 GPa, Poisson's ratio 0.36."]}, "run_times": {"this_calculation": ["HSEsol relaxation in a fixed cell for the elastic constants, 5 runs (8 atoms, 75 k-points, spin-polarised): from 88 s (1 step) to 31 min (7 steps) on 16 vCPUs, summing to 85 min."]}}